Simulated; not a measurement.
{"formula": "Pr2O3", "space_group": "Ia-3", "property": "lattice thermal conductivity", "of": {"temperature_K": 300}, "method": {"name": "the phonons' Boltzmann equation with three-phonon, four-phonon and isotope scattering, and wave-like tunnelling between branches, on forces from r²SCAN", "program": "Our DFT code, phono3py 4.13 and FourPhonon 1.3, with our own scripts for the force constants", "known_error": "In our test of r²SCAN near 300 K on 44 crystals that are bonded in three dimensions, it lay typically 13% above single crystals' measured values and 50% above polycrystals', and one in ten was off by a factor of 2."}, "notes": ["The conductivity is a mean over directions, for the perfect lattice as it is at 0 K, whether or not that survives to this temperature.", "The force constants were fitted to the forces in 36 randomly displaced supercells, with Born charges found by perturbation theory in our DFT code with r²SCAN.", "The strongest bonds set the cubic forces' share, which says little of a loosely held atom.", "The carriers' medians are weighted by the heat that each mode carries, and that of the free path needn't be the product of the other two. These medians follow whichever modes still carry the heat, so more scattering can raise them.", "Branches are counted from the lowest at each wavevector.", "The phonons' mesh has 125 wavevectors, and a listed mode's share of the heat is that of all its equivalent wavevectors together. The modes nearest Γ also stand for the longer waves that the mesh misses, so their shares, and those of the lowest frequencies, depend on the mesh.", "Tunnelling between branches is in the conductivity, and is left out of the shares of the heat and of the medians.", "The 4f levels of Pr, which scatter phonons and hold heat in a real crystal, are left out.", "An element's sites are numbered in the order in which the structure lists them.", "Wavevectors q are in the reciprocal axes of the conventional cell.", "Our tests of these vibrations against measurement had no crystal with a partly filled 4f shell in the core.", "The remaining notes are on the crystal's structure and ground state.", "Pr is calculated as trivalent, with its 4f electrons held in the core, so their moment and levels are left out. Its PAW file is pslibrary's, regenerated with an added f projector that was set by agreement with VASP.", "Pr's filled 4f level can really lie above the anions' bands, and narrow the gap greatly.", "The gap in r²SCAN is usually too narrow, unless a real 4f level lies inside it."], "values": {"conductivity_W_per_m_K": 9.3, "isotopically_pure_conductivity_W_per_m_K": 9.3, "conductivity_in_100_nm_grains_W_per_m_K": 4.5, "frequency_below_which_heat_is_carried_in_100_nm_grains_cm-1": {"50%": 63, "90%": 138}, "percent_of_heat_by_the_lowest_three_branches_in_100_nm_grains": 54, "lattice_thermal_diffusivity_mm2_per_s": 4.7, "isochoric_heat_capacity_MJ_per_m3_K": 1.96, "heat_carriers": {"median_free_path_nm": 140, "median_speed_km_per_s": 2.7, "median_lifetime_ps": 46, "percent_of_heat_capacity_that_carries_half_the_heat": 0.61}, "frequency_below_which_heat_is_carried_cm-1": {"50%": 44, "90%": 105}, "percent_of_heat_by_frequency_cm-1": {"0 to 40": 35, "40 to 60": 35, "60 to 80": 16, "80 to 100": 3, "100 to 120": 4, "120 to 140": 3, "over 140": 4}, "percent_of_heat_by_branch": {"1": 30, "2": 24, "3": 23, "4": 1, "5": 2, "6": 4, "7 to 120": 17}, "modes_that_carry_the_most_heat": [{"branch": 3, "at": "q = (1/5, 1/5, 0)", "equivalent_wavevectors": 12, "frequency_cm-1": 47, "speed_km_per_s": 5.4, "lifetime_ps": 47, "percent_of_heat": 16.0}, {"branch": 1, "at": "q = (1/5, 1/5, 0)", "equivalent_wavevectors": 12, "frequency_cm-1": 21, "speed_km_per_s": 2.5, "lifetime_ps": 190, "percent_of_heat": 13.6}, {"branch": 2, "at": "q = (1/5, 1/5, 0)", "equivalent_wavevectors": 12, "frequency_cm-1": 26, "speed_km_per_s": 3.1, "lifetime_ps": 87, "percent_of_heat": 9.6}, {"branch": 1, "at": "q = (2/5, 1/5, 1/5)", "equivalent_wavevectors": 24, "frequency_cm-1": 39, "speed_km_per_s": 2.7, "lifetime_ps": 57, "percent_of_heat": 6.9}, {"branch": 2, "at": "q = (2/5, 1/5, 1/5)", "equivalent_wavevectors": 24, "frequency_cm-1": 40, "speed_km_per_s": 2.6, "lifetime_ps": 46, "percent_of_heat": 5.2}, {"branch": 3, "at": "q = (2/5, 0, 0)", "equivalent_wavevectors": 6, "frequency_cm-1": 64, "speed_km_per_s": 5.2, "lifetime_ps": 36, "percent_of_heat": 4.6}, {"branch": 6, "at": "q = (2/5, 1/5, 1/5)", "equivalent_wavevectors": 24, "frequency_cm-1": 79, "speed_km_per_s": 3.3, "lifetime_ps": 16, "percent_of_heat": 3.0}, {"branch": 1, "at": "q = (2/5, 0, 0)", "equivalent_wavevectors": 6, "frequency_cm-1": 35, "speed_km_per_s": 2.9, "lifetime_ps": 54, "percent_of_heat": 2.2}], "heat_capacity_weighted_anharmonic_linewidth_percent_of_frequency": 1.7, "cubic_forces_at_classical_thermal_displacements_percent_of_harmonic": 16, "four_phonon_percent_of_heat_carrying_phonons_scattering": 3, "tunnelling_percent_of_conductivity": 8}, "structure": {"cell": {"a": 11.264}, "sites": [["Pr", "8a", 0, 0, 0], ["Pr", "24d", 0.2804, 0, 0.25], ["O", "48e", 0.1007, 0.1406, 0.6284]], "relaxed_in": "r²SCAN", "starting_structure": "a calculated one from the Materials Project"}, "ground_state": {"method": "r²SCAN", "program": "our DFT code", "energy_above_hull_meV_per_atom": 0, "magnetic_order_without_4f_moments": "none"}, "notes_on_the_results": {"notes": ["The conductivity would be 3% higher without four-phonon scattering, and 1% higher in the relaxation-time approximation.", "Our own correction for the longest sound waves, which phono3py's mesh samples poorly, gives 19% of the conductivity.", "The grains' walls are taken to scatter every phonon. The conductivity in grains includes 0.72 W/(m K) of tunnelling, which was calculated again with the walls' scattering added to the modes' widths.", "Tunnelling isn't calculated again for the mean values without four-phonon scattering and with one isotope of each element, but is held at 0.72 W/(m K).", "By the fitted force constants, the lowest optical mode at Γ is 77 cm⁻¹, with 95% of its kinetic energy on Pr (71% on Pr1 and 24% on Pr2); and the lowest mode of the waves that double the cell, at N, is 50 cm⁻¹, moving the atoms mostly across the wavevector, with 88% of its kinetic energy on Pr (63% on Pr2 and 26% on Pr1) and 12% on O. A mode can be low because its atoms are heavy, so these shares needn't show which atom is held most loosely.", "A separate calculation of its harmonic spectrum, by frozen waves, found no imaginary mode at its own wavevectors."]}, "run_times": {"this_property": ["Drawing of randomly displaced supercells: 2 s on 4 vCPUs (AMD EPYC).", "Our DFT code, r²SCAN single point, 40 runs: from 19 s (120 atoms, 2 k-points) to 2.0 min (200 atoms, 4 k-points) on 16 vCPUs (AMD EPYC), summing to 32 min.", "Our DFT code, r²SCAN DFPT permittivity and Born charges with their ground state (40 atoms, 3×3×3 k-mesh): 2.4 min on 16 vCPUs (AMD EPYC).", "phono3py and FourPhonon, phonon Boltzmann transport with three-phonon scattering and randomly sampled four-phonon processes, after a fit of force constants to given forces (40 atoms, 125 three-phonon q-points): 3.3 min on 16 vCPUs (AMD EPYC).", "Together these used 10 vCPU-hours."]}}